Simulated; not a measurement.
{"material": "amorphous La₀.₉Hf₀.₁O₁.₅₅ on InAlAs₂", "family": "amorphous insulators on silicon, germanium and other cubic channels", "design": {"channel": "InAlAs2", "host": "La", "guest": "Hf", "share": 0.1, "nitrogen": 0}, "what": "one periodic stack of amorphous La₀.₉Hf₀.₁O₁.₅₅ and InAlAs₂(001), with two interfaces", "formula": "Al24Hf5In24La44As40O88", "method": "A stack is periodic, with two abrupt interfaces on InAlAs₂(001), and has no native oxide, interlayer, hydrogen or fixed charge. Both of the channel's faces end in Al and In. The insulator has just enough extra anions to take the electrons of the faces' cut bonds. The channel is an unstrained, ordered cell of eight atoms, and not a random alloy. The insulator was melted and quenched between the faces by the learned potential PET-MAD, with every mass set to 25 u, under restraints that keep the channel whole, its back bonds free of anions, the anions apart and the film unpolarised. Then r²SCAN relaxed it for up to about eight steps at one k-point, with the channel's inner planes held, and lined up the two sides by the potentials at their atoms. The insulator's edges are medians over 6 cells of the glass alone, which PET-MAD quenched and r²SCAN relaxed. They are from PBE0 with 1/ε∞ of exact exchange, in one snapshot of PET-MAD's zero-point and 300 K vibrations. The channel's edges are HSE06's at r²SCAN's lattice, with the valence edge raised as spin–orbit coupling raises r²SCAN's. The code is our DFT code, but for the channel's lattice and spin–orbit shift and the glass's ε∞, which are VASP's.", "check_against_measurements": {"summary": "This method failed its check, against internal photoemission from one group on 12 channels and photoemission from seven groups on silicon. Between channels, a change in the insulator's conduction edge over the channel's valence edge was 0.68 eV off (root mean square), where 0.5 was allowed and predicting no change gives 0.70. A change of insulator was 0.69 eV off for electrons, against 0.64, and 0.87 for holes, against 0.92. Without silica, both were about twice as far off as predicting no change. Against internal photoemission, the conduction edges of insulators other than silica lay 0.5 eV too low on silicon, on average, and 0.5 eV too high on germanium. Barriers for holes were 0.7 eV too high on average, and Al₂O₃'s and HfO₂'s on silicon 0.9 to 2.3 eV too high. Nine of the alloy channels weren't compared, SiGe among them. The channel's gap, which the barrier for electrons subtracts, is unchecked, as are the density, the permittivity and the bonds.", "properties": {}}, "caveats": ["The potential feels no long-range field, and it sets where the ions near the interface end up, and so the interface's dipole. Melting eight pairs again in r²SCAN moved their mean barriers by up to 0.7 eV, and the standard errors leave that out.", "A stack has a gap if r²SCAN gives it over 0.3 eV at its one k-point. The others are averaged in, and the mean is unsound if they are the majority.", "By our own rule, a cell is partly crystallised if its cations' strongest Bragg peak is over half a perfect crystal's. Glassy ones have 0.15 to 0.4 of it, and some lie between.", "The hybrid's gaps of these glasses can miss those of real films by about 2 eV either way. Silica's is 9.9 eV against a measured 8.9 (Afanas'ev and Stesmans, 2000)."], "this_stack": {"electron_barrier_ev": 1.859, "hole_barrier_ev": 1.937, "r2scan_gap_at_one_k_point_ev": 2.062}, "mean_of_all_stacks": {"electron_barrier_ev": 1.807, "hole_barrier_ev": 1.991, "percent_with_a_gap": 100.0}, "partly_crystallised": false, "strongest_bragg_peak_of_the_cations": 0.382, "mean_atom_of_the_channel_faces": {"bonds_to_insulator_anions": 2.0, "bonds_to_insulator_cations": 0.0, "bonds_along_the_face": 0.0, "share_with_under_four_bonds": 0.0}, "largest_force_left_ev_angstrom": 0.063, "quench_ps": 13.8, "structure_from_learned_potential": {"lattice_angstrom": [[11.771, 0.0, 0.0], [0.0, 11.771, 0.0], [0.0, 0.0, 33.244]], "sites_fractional": [["Al", 0.9938, 0.9811, 0.4446], ["In", 0.2729, 0.2815, 0.4481], ["Al", 0.0161, 0.5173, 0.4321], ["In", 0.2304, 0.7212, 0.4359], ["Al", 0.511, 0.9969, 0.4476], ["In", 0.7116, 0.2061, 0.4435], ["Al", 0.4754, 0.4965, 0.441], ["In", 0.7855, 0.778, 0.4465], ["As", 0.1199, 0.3652, 0.3957], ["As", 0.3853, 0.1255, 0.4046], ["As", 0.1132, 0.8723, 0.398], ["As", 0.3871, 0.6263, 0.3938], ["As", 0.6108, 0.3705, 0.4013], ["As", 0.8869, 0.1244, 0.4009], ["As", 0.6193, 0.8694, 0.4021], ["As", 0.8829, 0.6362, 0.3951], ["Al", 0.9979, 0.2473, 0.3533], ["In", 0.2526, 0.0049, 0.3561], ["Al", 0.0005, 0.7522, 0.3518], ["In", 0.249, 0.4975, 0.3521], ["Al", 0.4963, 0.2474, 0.3554], ["In", 0.7489, 0.9973, 0.355], ["Al", 0.5056, 0.7538, 0.3537], ["In", 0.7474, 0.4979, 0.3546], ["As", 0.1142, 0.125, 0.3098], ["As", 0.3858, 0.375, 0.3098], ["As", 0.1142, 0.625, 0.3098], ["As", 0.3858, 0.875, 0.3098], ["As", 0.6142, 0.125, 0.3098], ["As", 0.8858, 0.375, 0.3098], ["As", 0.6142, 0.625, 0.3098], ["As", 0.8858, 0.875, 0.3098], ["Al", 0.0, 0.0, 0.2656], ["In", 0.25, 0.25, 0.2656], ["Al", 0.0, 0.5, 0.2656], ["In", 0.25, 0.75, 0.2656], ["Al", 0.5, 0.0, 0.2656], ["In", 0.75, 0.25, 0.2656], ["Al", 0.5, 0.5, 0.2656], ["In", 0.75, 0.75, 0.2656], ["As", 0.1142, 0.375, 0.2213], ["As", 0.3858, 0.125, 0.2213], ["As", 0.1142, 0.875, 0.2213], ["As", 0.3858, 0.625, 0.2213], ["As", 0.6142, 0.375, 0.2213], ["As", 0.8858, 0.125, 0.2213], ["As", 0.6142, 0.875, 0.2213], ["As", 0.8858, 0.625, 0.2213], ["Al", 0.0, 0.25, 0.177], ["In", 0.25, 0.0, 0.177], ["Al", 0.0, 0.75, 0.177], ["In", 0.25, 0.5, 0.177], ["Al", 0.5, 0.25, 0.177], ["In", 0.75, 0.0, 0.177], ["Al", 0.5, 0.75, 0.177], ["In", 0.75, 0.5, 0.177], ["As", 0.1142, 0.125, 0.1328], ["As", 0.3858, 0.375, 0.1328], ["As", 0.1142, 0.625, 0.1328], ["As", 0.3858, 0.875, 0.1328], ["As", 0.6142, 0.125, 0.1328], ["As", 0.8858, 0.375, 0.1328], ["As", 0.6142, 0.625, 0.1328], ["As", 0.8858, 0.875, 0.1328], ["Al", 0.0051, 0.9966, 0.0883], ["In", 0.2564, 0.2478, 0.086], ["Al", 0.0075, 0.496, 0.0886], ["In", 0.2475, 0.752, 0.0846], ["Al", 0.4977, 0.9986, 0.0881], ["In", 0.7518, 0.251, 0.0889], ["Al", 0.4957, 0.5019, 0.0876], ["In", 0.749, 0.7495, 0.0909], ["As", 0.1297, 0.3852, 0.0414], ["As", 0.3942, 0.1195, 0.0374], ["As", 0.1009, 0.8711, 0.0369], ["As", 0.3893, 0.6299, 0.0387], ["As", 0.6071, 0.3675, 0.045], ["As", 0.9008, 0.1317, 0.0465], ["As", 0.6103, 0.8675, 0.0465], ["As", 0.8794, 0.6171, 0.0473], ["Al", 0.0258, 0.2459, 0.0006], ["In", 0.23, 0.0199, 0.9965], ["Al", 0.9348, 0.7591, 0.9984], ["In", 0.2718, 0.4965, 0.9895], ["Al", 0.5499, 0.2147, 0.9954], ["In", 0.7578, 0.997, 0.0129], ["Al", 0.5324, 0.7317, 0.9943], ["In", 0.7283, 0.5109, 0.005], ["O", 0.422, 0.4184, 0.8629], ["O", 0.7819, 0.2815, 0.4946], ["O", 0.7756, 0.145, 0.7156], ["O", 0.6679, 0.7263, 0.6977], ["La", 0.9447, 0.0265, 0.6461], ["O", 0.8942, 0.9263, 0.7636], ["La", 0.8988, 0.6573, 0.5573], ["O", 0.9547, 0.2956, 0.9575], ["O", 0.5612, 0.016, 0.7495], ["O", 0.6622, 0.3324, 0.8787], ["La", 0.778, 0.3374, 0.8221], ["O", 0.2097, 0.2678, 0.6284], ["O", 0.5409, 0.8765, 0.5694], ["O", 0.3824, 0.4094, 0.4676], ["La", 0.7127, 0.7988, 0.9238], ["La", 0.649, 0.5024, 0.6284], ["La", 0.386, 0.9765, 0.7115], ["O", 0.4625, 0.442, 0.605], ["La", 0.7513, 0.2587, 0.9342], ["O", 0.8263, 0.5318, 0.7042], ["O", 0.9801, 0.6877, 0.9554], ["O", 0.7363, 0.8887, 0.8613], ["Hf", 0.5025, 0.7098, 0.6775], ["O", 0.9566, 0.3371, 0.8738], ["O", 0.6221, 0.3548, 0.7709], ["La", 0.1604, 0.7459, 0.643], ["O", 0.8401, 0.4318, 0.6189], ["La", 0.0744, 0.181, 0.9101], ["O", 0.8416, 0.863, 0.9782], ["O", 0.1251, 0.5893, 0.4559], ["O", 0.0445, 0.3954, 0.6868], ["O", 0.6551, 0.7455, 0.7827], ["La", 0.454, 0.7384, 0.8051], ["O", 0.6009, 0.2393, 0.568], ["O", 0.7253, 0.6371, 0.8871], ["O", 0.9829, 0.0139, 0.9028], ["O", 0.5553, 0.568, 0.4765], ["La", 0.7099, 0.8998, 0.732], ["O", 0.2091, 0.7528, 0.8838], ["O", 0.1573, 0.4928, 0.9402], ["O", 0.0681, 0.0405, 0.4847], ["La", 0.2394, 0.0393, 0.8171], ["La", 0.1865, 0.1733, 0.5671], ["O", 0.4579, 0.5549, 0.7753], ["O", 0.333, 0.6464, 0.6614], ["La", 0.4283, 0.2313, 0.8927], ["O", 0.9939, 0.6443, 0.6233], ["O", 0.0161, 0.8039, 0.5419], ["O", 0.4749, 0.0669, 0.6139], ["O", 0.2416, 0.6982, 0.7912], ["Hf", 0.3969, 0.9128, 0.6089], ["O", 0.6685, 0.1293, 0.9833], ["La", 0.0502, 0.4501, 0.617], ["O", 0.4183, 0.7701, 0.7269], ["O", 0.227, 0.0003, 0.7503], ["O", 0.9916, 0.6908, 0.7864], ["O", 0.8792, 0.914, 0.4674], ["La", 0.9779, 0.5181, 0.7469], ["La", 0.5864, 0.0358, 0.8301], ["O", 0.9552, 0.3323, 0.7758], ["O", 0.7789, 0.1299, 0.8151], ["O", 0.5963, 0.0992, 0.4712], ["O", 0.2367, 0.3939, 0.7637], ["La", 0.6525, 0.5559, 0.7458], ["La", 0.9724, 0.4947, 0.9242], ["La", 0.847, 0.3141, 0.6785], ["La", 0.9209, 0.9882, 0.5383], ["Hf", 0.6732, 0.8694, 0.613], ["O", 0.8785, 0.1997, 0.6273], ["O", 0.527, 0.6682, 0.6163], ["O", 0.018, 0.5004, 0.548], ["Hf", 0.3739, 0.5915, 0.6025], ["O", 0.8053, 0.5235, 0.7942], ["O", 0.0666, 0.0063, 0.5853], ["O", 0.451, 0.9182, 0.486], ["O", 0.2304, 0.2234, 0.8688], ["O", 0.1167, 0.6602, 0.7105], ["La", 0.9286, 0.1321, 0.7599], ["O", 0.5212, 0.8192, 0.9521], ["O", 0.5061, 0.0493, 0.8927], ["O", 0.3998, 0.1856, 0.6973], ["O", 0.7652, 0.9784, 0.5813], ["O", 0.7757, 0.9084, 0.6621], ["O", 0.3129, 0.0011, 0.5627], ["La", 0.864, 0.7128, 0.6688], ["La", 0.0736, 0.8434, 0.9238], ["La", 0.1039, 0.3409, 0.8243], ["O", 0.1084, 0.8908, 0.8175], ["O", 0.2089, 0.5515, 0.5957], ["O", 0.9723, 0.1994, 0.5444], ["La", 0.7437, 0.4913, 0.4841], ["O", 0.9301, 0.4448, 0.4648], ["La", 0.4763, 0.7374, 0.5167], ["O", 0.2386, 0.9631, 0.9362], ["O", 0.11, 0.5423, 0.8505], ["O", 0.4532, 0.6849, 0.8737], ["O", 0.3758, 0.2356, 0.5536], ["La", 0.3951, 0.876, 0.9025], ["O", 0.0284, 0.1409, 0.6983], ["O", 0.6345, 0.6379, 0.9744], ["O", 0.6348, 0.3155, 0.6634], ["O", 0.2853, 0.91, 0.6544], ["O", 0.1761, 0.3107, 0.5011], ["O", 0.2812, 0.729, 0.4959], ["O", 0.4002, 0.5109, 0.9451], ["La", 0.5106, 0.0777, 0.5424], ["La", 0.7915, 0.2818, 0.5703], ["La", 0.9889, 0.2613, 0.4821], ["O", 0.3924, 0.5667, 0.542], ["La", 0.294, 0.5606, 0.8894], ["O", 0.6874, 0.4641, 0.55], ["La", 0.9163, 0.9709, 0.8404], ["O", 0.4072, 0.9195, 0.8301], ["O", 0.0145, 0.8513, 0.6767], ["O", 0.3177, 0.7693, 0.5826], ["La", 0.2907, 0.5881, 0.7335], ["La", 0.5944, 0.2093, 0.7243], ["O", 0.5414, 0.2875, 0.9499], ["O", 0.7607, 0.7251, 0.6073], ["La", 0.4494, 0.2498, 0.6294], ["O", 0.0572, 0.1333, 0.8179], ["Hf", 0.1102, 0.7124, 0.8326], ["La", 0.1815, 0.2561, 0.6978], ["La", 0.8059, 0.6994, 0.8268], ["La", 0.1955, 0.5233, 0.5193], ["La", 0.5808, 0.5094, 0.9116], ["La", 0.0801, 0.8422, 0.746], ["O", 0.454, 0.1837, 0.8219], ["O", 0.7668, 0.4468, 0.9474], ["O", 0.779, 0.6829, 0.4988], ["O", 0.1276, 0.1576, 0.9782], ["O", 0.5368, 0.544, 0.6884], ["La", 0.1931, 0.8757, 0.5315], ["O", 0.969, 0.7718, 0.8669], ["La", 0.4948, 0.3904, 0.5354], ["La", 0.427, 0.3693, 0.797], ["O", 0.5267, 0.8748, 0.6532]]}, "structure_after_r2scan": {"lattice_angstrom": [[11.771, 0.0, 0.0], [0.0, 11.771, 0.0], [0.0, 0.0, 33.244]], "sites_fractional": [["Al", 0.9925, 0.9814, 0.4457], ["In", 0.2677, 0.2823, 0.4488], ["Al", 0.0128, 0.5195, 0.4323], ["In", 0.2272, 0.7211, 0.4367], ["Al", 0.5106, 0.9992, 0.4478], ["In", 0.7082, 0.21, 0.4438], ["Al", 0.47, 0.4967, 0.4411], ["In", 0.7828, 0.7794, 0.4474], ["As", 0.1176, 0.3669, 0.396], ["As", 0.3827, 0.1274, 0.4051], ["As", 0.111, 0.8726, 0.3982], ["As", 0.3839, 0.6281, 0.394], ["As", 0.6066, 0.3715, 0.4008], ["As", 0.8856, 0.1267, 0.4016], ["As", 0.6173, 0.8695, 0.4023], ["As", 0.8806, 0.6392, 0.3952], ["Al", 0.9973, 0.2474, 0.3538], ["In", 0.2519, 0.0041, 0.3565], ["Al", 0.0003, 0.7524, 0.3519], ["In", 0.2484, 0.497, 0.3524], ["Al", 0.4947, 0.2468, 0.3554], ["In", 0.7492, 0.9972, 0.3558], ["Al", 0.5047, 0.7534, 0.3538], ["In", 0.747, 0.4976, 0.3552], ["As", 0.1142, 0.125, 0.3098], ["As", 0.3858, 0.375, 0.3098], ["As", 0.1142, 0.625, 0.3098], ["As", 0.3858, 0.875, 0.3098], ["As", 0.6142, 0.125, 0.3098], ["As", 0.8858, 0.375, 0.3098], ["As", 0.6142, 0.625, 0.3098], ["As", 0.8858, 0.875, 0.3098], ["Al", 0.0, 0.0, 0.2656], ["In", 0.25, 0.25, 0.2656], ["Al", 0.0, 0.5, 0.2656], ["In", 0.25, 0.75, 0.2656], ["Al", 0.5, 0.0, 0.2656], ["In", 0.75, 0.25, 0.2656], ["Al", 0.5, 0.5, 0.2656], ["In", 0.75, 0.75, 0.2656], ["As", 0.1142, 0.375, 0.2213], ["As", 0.3858, 0.125, 0.2213], ["As", 0.1142, 0.875, 0.2213], ["As", 0.3858, 0.625, 0.2213], ["As", 0.6142, 0.375, 0.2213], ["As", 0.8858, 0.125, 0.2213], ["As", 0.6142, 0.875, 0.2213], ["As", 0.8858, 0.625, 0.2213], ["Al", 0.0, 0.25, 0.177], ["In", 0.25, 0.0, 0.177], ["Al", 0.0, 0.75, 0.177], ["In", 0.25, 0.5, 0.177], ["Al", 0.5, 0.25, 0.177], ["In", 0.75, 0.0, 0.177], ["Al", 0.5, 0.75, 0.177], ["In", 0.75, 0.5, 0.177], ["As", 0.1142, 0.125, 0.1328], ["As", 0.3858, 0.375, 0.1328], ["As", 0.1142, 0.625, 0.1328], ["As", 0.3858, 0.875, 0.1328], ["As", 0.6142, 0.125, 0.1328], ["As", 0.8858, 0.375, 0.1328], ["As", 0.6142, 0.625, 0.1328], ["As", 0.8858, 0.875, 0.1328], ["Al", 0.0049, 0.9964, 0.0885], ["In", 0.2567, 0.2473, 0.0859], ["Al", 0.0064, 0.497, 0.0891], ["In", 0.2468, 0.7523, 0.0854], ["Al", 0.4978, 0.9992, 0.0876], ["In", 0.7504, 0.252, 0.0891], ["Al", 0.4957, 0.5017, 0.0875], ["In", 0.7465, 0.7519, 0.0909], ["As", 0.1292, 0.3873, 0.0432], ["As", 0.3941, 0.1202, 0.0375], ["As", 0.0999, 0.8692, 0.0386], ["As", 0.3871, 0.6295, 0.0405], ["As", 0.6064, 0.3677, 0.0453], ["As", 0.8998, 0.1325, 0.0481], ["As", 0.61, 0.8695, 0.046], ["As", 0.8777, 0.6174, 0.0491], ["Al", 0.0251, 0.2476, 0.0033], ["In", 0.2272, 0.0186, 0.9976], ["Al", 0.9359, 0.7562, 0.0003], ["In", 0.2698, 0.4963, 0.9904], ["Al", 0.5516, 0.2161, 0.9954], ["In", 0.7607, 0.9978, 0.0126], ["Al", 0.5277, 0.7299, 0.9956], ["In", 0.7289, 0.5124, 0.0057], ["O", 0.4155, 0.416, 0.8651], ["O", 0.7743, 0.2888, 0.4944], ["O", 0.7641, 0.1453, 0.7167], ["O", 0.6564, 0.7189, 0.6981], ["La", 0.9314, 0.0218, 0.6464], ["O", 0.882, 0.9224, 0.7649], ["La", 0.8912, 0.651, 0.5593], ["O", 0.953, 0.2953, 0.9608], ["O", 0.5494, 0.0142, 0.7496], ["O", 0.6617, 0.3372, 0.8805], ["La", 0.7661, 0.3335, 0.8216], ["O", 0.1997, 0.266, 0.6289], ["O", 0.532, 0.8726, 0.5706], ["O", 0.3774, 0.4094, 0.4679], ["La", 0.7042, 0.802, 0.9247], ["La", 0.6408, 0.5032, 0.63], ["La", 0.3748, 0.9764, 0.7115], ["O", 0.4564, 0.4423, 0.6054], ["La", 0.7573, 0.262, 0.9337], ["O", 0.8171, 0.5289, 0.7067], ["O", 0.9869, 0.684, 0.9587], ["O", 0.7254, 0.8902, 0.8627], ["Hf", 0.4891, 0.7072, 0.679], ["O", 0.9489, 0.3289, 0.8772], ["O", 0.6103, 0.353, 0.7719], ["La", 0.152, 0.7463, 0.6438], ["O", 0.8325, 0.4334, 0.6204], ["La", 0.0733, 0.1789, 0.9132], ["O", 0.8445, 0.8609, 0.9795], ["O", 0.1208, 0.5908, 0.4567], ["O", 0.0383, 0.3961, 0.6885], ["O", 0.6435, 0.7467, 0.7838], ["La", 0.4403, 0.7378, 0.8053], ["O", 0.5958, 0.2371, 0.5678], ["O", 0.7145, 0.6415, 0.889], ["O", 0.972, 0.018, 0.9048], ["O", 0.5488, 0.5686, 0.4767], ["La", 0.6966, 0.8954, 0.7324], ["O", 0.1983, 0.7495, 0.8867], ["O", 0.1575, 0.4789, 0.9417], ["O", 0.0694, 0.0317, 0.4868], ["La", 0.2294, 0.0366, 0.8178], ["La", 0.1777, 0.1687, 0.5678], ["O", 0.4459, 0.5521, 0.7777], ["O", 0.3215, 0.6421, 0.6624], ["La", 0.4234, 0.2257, 0.8938], ["O", 0.9887, 0.6412, 0.6241], ["O", 0.007, 0.7991, 0.5434], ["O", 0.4651, 0.0654, 0.6146], ["O", 0.2302, 0.6893, 0.7946], ["Hf", 0.3887, 0.9104, 0.6092], ["O", 0.6716, 0.1325, 0.9841], ["La", 0.0462, 0.4444, 0.618], ["O", 0.4059, 0.7686, 0.7284], ["O", 0.2148, 0.9984, 0.751], ["O", 0.9809, 0.6876, 0.7894], ["O", 0.8751, 0.9167, 0.4674], ["La", 0.9685, 0.5151, 0.7488], ["La", 0.5785, 0.0301, 0.8306], ["O", 0.9437, 0.3283, 0.7774], ["O", 0.7698, 0.1256, 0.8168], ["O", 0.5956, 0.1012, 0.4716], ["O", 0.2256, 0.3878, 0.7649], ["La", 0.6408, 0.5539, 0.7469], ["La", 0.9747, 0.4953, 0.9229], ["La", 0.8406, 0.3106, 0.6788], ["La", 0.9122, 0.9857, 0.5391], ["Hf", 0.6644, 0.8582, 0.6148], ["O", 0.8691, 0.1975, 0.6267], ["O", 0.5179, 0.6689, 0.6181], ["O", 0.0098, 0.4905, 0.5487], ["Hf", 0.3655, 0.5918, 0.6027], ["O", 0.7932, 0.5216, 0.7966], ["O", 0.0574, 0.0046, 0.5864], ["O", 0.4514, 0.9212, 0.4864], ["O", 0.2227, 0.2211, 0.8694], ["O", 0.1053, 0.6583, 0.7132], ["La", 0.9184, 0.1278, 0.7599], ["O", 0.5119, 0.8169, 0.9539], ["O", 0.5011, 0.044, 0.8941], ["O", 0.3863, 0.1862, 0.6982], ["O", 0.7622, 0.9626, 0.5834], ["O", 0.7658, 0.9003, 0.6632], ["O", 0.3046, 0.9982, 0.5632], ["La", 0.8577, 0.7062, 0.6702], ["La", 0.0629, 0.846, 0.9249], ["La", 0.0921, 0.335, 0.8253], ["O", 0.0988, 0.8882, 0.8201], ["O", 0.2038, 0.5424, 0.595], ["O", 0.9596, 0.1936, 0.5434], ["La", 0.7382, 0.4962, 0.4843], ["O", 0.9253, 0.4486, 0.4648], ["La", 0.4725, 0.7381, 0.5165], ["O", 0.2291, 0.9675, 0.937], ["O", 0.0943, 0.5402, 0.8554], ["O", 0.4419, 0.6866, 0.8746], ["O", 0.3692, 0.2346, 0.5548], ["La", 0.3859, 0.8723, 0.9035], ["O", 0.0146, 0.14, 0.6984], ["O", 0.632, 0.6381, 0.9772], ["O", 0.6268, 0.3164, 0.6649], ["O", 0.2772, 0.9084, 0.6547], ["O", 0.1714, 0.3096, 0.5019], ["O", 0.2771, 0.7314, 0.4962], ["O", 0.3967, 0.5225, 0.9473], ["La", 0.5017, 0.0763, 0.5432], ["La", 0.7847, 0.2862, 0.5706], ["La", 0.9821, 0.2658, 0.4831], ["O", 0.3863, 0.5676, 0.5423], ["La", 0.2878, 0.5586, 0.8902], ["O", 0.6808, 0.4675, 0.5503], ["La", 0.9066, 0.9732, 0.8419], ["O", 0.3954, 0.9179, 0.8319], ["O", 0.005, 0.8496, 0.678], ["O", 0.3068, 0.7661, 0.5848], ["La", 0.2806, 0.5832, 0.7344], ["La", 0.5835, 0.2087, 0.7246], ["O", 0.5349, 0.2894, 0.9507], ["O", 0.7517, 0.7132, 0.6094], ["La", 0.4392, 0.2495, 0.6294], ["O", 0.0479, 0.1314, 0.818], ["Hf", 0.0987, 0.7101, 0.8353], ["La", 0.1732, 0.2522, 0.699], ["La", 0.795, 0.6992, 0.8278], ["La", 0.1895, 0.5197, 0.5202], ["La", 0.5761, 0.5074, 0.9129], ["La", 0.0688, 0.8396, 0.7477], ["O", 0.4528, 0.1833, 0.8242], ["O", 0.7677, 0.4494, 0.9489], ["O", 0.7723, 0.6876, 0.5001], ["O", 0.128, 0.1592, 0.9822], ["O", 0.5187, 0.542, 0.6911], ["La", 0.1824, 0.8743, 0.5313], ["O", 0.9572, 0.7714, 0.8697], ["La", 0.4898, 0.3906, 0.5361], ["La", 0.417, 0.3666, 0.7987], ["O", 0.5168, 0.8729, 0.6549]]}, "definitions": "The barrier for holes is the channel's valence edge less the insulator's, and that for electrons is the insulator's conduction edge less the channel's. By our own rule, the glass's valence edge passes over one filled level for every 20 anions, which in oxides usually puts it 0.2 to 0.7 eV under the highest, and with nitrogen can put it further. Its conduction edge passes over up to as many empty levels that are spread over fewer than ten atoms.", "run_times": ["r²SCAN and HSE06 on the channel's crystal in our DFT code (8 atoms): 322 s on 16 vCPUs (Intel Xeon).", "melt, quench and vibrations of the glass with PET-MAD, 6 runs (92 atoms): 702 to 2,034 s each on 4 vCPUs (AMD EPYC, Intel Xeon).", "r²SCAN relaxation of the glass in our DFT code, 6 runs (92 atoms): 170 to 773 s each on 16 vCPUs (AMD EPYC, Intel Xeon).", "levels of the glass in our DFT code, once with HSE06 and twice with dielectric-dependent PBE0, 6 runs (92 atoms): 469 to 843 s each on 16 vCPUs (AMD EPYC, Intel Xeon).", "melt and quench of the insulator on the channel with PET-MAD, 10 runs (225 atoms): 493 to 1,191 s each on 16 vCPUs (AMD EPYC, Intel Xeon).", "r²SCAN relaxation of the stack in our DFT code, 10 runs (225 atoms): 322 to 785 s each on 16 vCPUs (AMD EPYC, Intel Xeon)."]}